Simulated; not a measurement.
{"formula": "SrSc3(BO3)4", "space_group": "R32", "property": "a calculation that gave no result", "of": {"calculation": "the phonons' Boltzmann equation", "settings": {"functional": "r2SCAN", "temperature": 300, "grain": 100}}, "method": {"name": "the phonons' Boltzmann equation, for the crystal as relaxed in r²SCAN", "program": "dft"}, "notes": ["The remaining notes are on the crystal's structure and ground state.", "Without a U, r²SCAN can turn an insulating oxide or halide with moments into a metal.", "r²SCAN can give a metal moments that are too large, or that the real one lacks, and can choose the wrong order."], "caution": "The crystal's structure or ground state is in some doubt; see the notes after the results.", "structure": {"cell": {"a": 9.84, "c": 8.083}, "sites": [["Sr", "3a", 0, 0, 0], ["Sc", "9d", 0.5512, 0, 0], ["B", "3b", 0, 0, 0.5], ["B", "9e", 0.4467, 0, 0.5], ["O", "9e", 0.5871, 0, 0.5], ["O", "9e", 0.8603, 0, 0.5], ["O", "18f", 0.023, 0.2179, 0.1884]], "relaxed_in": "r²SCAN", "starting_structure": "a calculated one from the Alexandria database"}, "ground_state": {"method": "r²SCAN", "program": "dft", "energy_above_hull_meV_per_atom": 40, "magnetic_order": "ferromagnetic", "kind_of_order_is_decided_in_this_method": false}, "notes_on_the_results": {"notes": ["The conductivity isn't settled, since in 1 of the first 2 pairs of displaced supercells the electrons settled with other magnetic moments than the crystal's at rest. The supercells have other k-points and another smearing than the ground state, which can change a metal's moments too.", "The remaining notes are on the crystal's structure and ground state.", "The magnetic order is undecided, since the lowest states are too close to rank with confidence.", "The ground state's Fermi level lies about 0.3 eV below a gap of about 4.9 eV, with 1 hole between them for every 20 atoms. A functional without exact exchange, or a high symmetry, can spread out a carrier that the real crystal traps."]}, "run_times": {"this_calculation": ["Drawing of randomly displaced supercells: 2 s on 4 vCPUs (AMD EPYC).", "r²SCAN single point, 4 runs (spin-polarised): from 30 s (60 atoms, 3×3×3 k-mesh) to 59 s (100 atoms, 16 k-points) on 16 vCPUs (AMD EPYC), summing to 3.0 min.", "Together these used 49 vCPU-minutes."]}}